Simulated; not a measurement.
{"formula": "Ra2Fe2OSe2F2", "space_group": "I4/mmm", "property": "orbital make-up of the electronic states", "method": {"name": "r²SCAN, with Löwdin's projections of the states", "program": "our DFT code", "known_error": "In our tests on 61 crystals, our DFT code and VASP agreed within 0.05 eV on a centre and 1 point on a share nine times in ten, but another choice of orbitals often changes a share by 10 to 60% of itself, and typically moves a centre by 0.1 eV, or by 0.3 for an early metal's d and 0.7 for a metal's p."}, "notes": ["Our DFT code projects the states on free atoms' orbitals, made orthogonal by Löwdin's method, and our own script averages over energy, so counts and shares are approximate.", "A shell's centre is the mean energy of the middle 80% of its filled states, over all its element's atoms, and its marks are the means around their 10% and 90% points. Its count includes its share of the bonds, so a formally empty shell has one too.", "What a shell has below the lowest energy that is counted, as in the 2s bands of N, O and F, is left out, so its count can be short.", "Energies are from the valence-band top, and states are counted down to −12 eV. A shell may have gaps between its marks, so its centre is a mean and needn't be a level. Weight in a distant band can pull a mark far out, and the centre too.", "The shares of the highest filled and the lowest empty state are means over any states that are degenerate with them. Those within 0.3 eV can differ, since a flatter band nearby can outweigh that state.", "The rest of the states lies in shells that aren't named, such as most elements' outer s, or in no orbital, as between the atoms. Most metals' empty p shells aren't projected on, so their neighbours' counts and shares take in part of that weight.", "The empty d shell of Ra is projected on for the shares, and not for the counts.", "The d shell of Ra is wide enough to take in part of the neighbours' states, so its weight in the filled states can be too high.", "These states are calculated without spin–orbit coupling, which would split Se 4p.", "The remaining notes are on the crystal's structure and ground state.", "Nearly all the compounds of Ra from which the hull is built are copies of like elements' compounds, so a missing competing phase is likelier than usual.", "r²SCAN can choose the wrong magnetic order, or give one to a crystal that really has none.", "r²SCAN puts the magnetic metals Cr, Fe and Co too low in energy beside many of their compounds, so this crystal's energy above the hull may be too high."], "caution": "The crystal's structure or ground state is in some doubt; see the notes after the results.", "structure": {"cell": {"a": 4.219, "c": 20.396}, "sites": [["Ra", "4e", 0, 0, 0.1675], ["Fe", "4c", 0, 0.5, 0], ["O", "2a", 0, 0, 0], ["Se", "4e", 0, 0, 0.4153], ["F", "4d", 0, 0.5, 0.25]], "relaxed_in": "r²SCAN", "starting_structure": "a guess, made by putting other elements into another crystal's structure, with its cell estimated from like compounds, by learned potentials and a fit to DFT's volumes"}, "values": {"filled_shells": {"Fe 3d": {"electrons_per_atom": 6.3, "centre_eV": -3.03, "lower_mark_eV": -5.2, "upper_mark_eV": -0.4}, "O 2p": {"electrons_per_atom": 5.2, "centre_eV": -4.47, "lower_mark_eV": -6.4, "upper_mark_eV": -1.8}, "Se 4p": {"electrons_per_atom": 5.2, "centre_eV": -2.85, "lower_mark_eV": -5.0, "upper_mark_eV": -1.1}, "F 2p": {"electrons_per_atom": 5.8, "centre_eV": -5.31, "lower_mark_eV": -6.4, "upper_mark_eV": -4.8}}, "shares_within_0.3_eV_of_the_valence_band_top_percent": {"Fe 3d": 91, "Se 4p": 4, "Ra 6d": 1, "O 2p": 1, "the rest": 3}, "shares_within_0.3_eV_of_the_conduction_band_bottom_percent": {"Fe 3d": 89, "O 2p": 7, "Se 4p": 2, "the rest": 3}, "shares_of_the_highest_filled_state_percent": {"Fe 3d": 96, "Se 4p": 2, "the rest": 2}, "shares_of_the_lowest_empty_state_percent": {"Fe 3d": 86, "O 2p": 6, "Se 4p": 3, "the rest": 5}}, "ground_state": {"method": "r²SCAN", "program": "our DFT code", "energy_above_hull_meV_per_atom": 56, "magnetic_order": "antiferromagnetic"}, "notes_on_the_results": {"notes": ["The remaining notes are on the crystal's structure and ground state.", "Without a U, the gap in r²SCAN of a compound with moments on an open d shell can be several times too narrow."]}, "run_times": {"this_property": ["Our DFT code, r²SCAN single point with density of states, 2 runs (36 atoms, 48 k-points, 294-point k-mesh for the density of states, spin-polarised): 5.5 to 8.1 min each on 16 vCPUs (Intel Xeon).", "Of these, the runs added for the analysis of the shells (methods run: r²SCAN) used 2.2 vCPU-hours.", "Of these, the runs added for the analysis of the band edges (methods run: r²SCAN) used 89 vCPU-minutes.", "A calculation may also rest on runs that weren't added for it."]}}